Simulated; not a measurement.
{"formula": "CsGd2CuTeS3", "space_group": "Cmcm", "property": "magnetic ground state among collinear orders", "method": {"name": "r²SCAN+rVV10", "program": "dft", "known_error": "On compounds whose moments are Gd's in our tests, it told rightly whether a magnet has a net moment or is an antiferromagnet in 74 of 88, and gave a net moment to 14 of the 68 antiferromagnets. Its competing phases and elements may have used any of our builds. Put on one zero, their energies agreed within 0.13 meV per atom in nine of ten, but about one magnetic run in fifty ended in another state."}, "notes": ["The moments are spins alone, and a site's is that within a sphere whose radius is about 0.4 of its atom's shortest bond.", "The values with spin–orbit coupling rest on a further run, with no atom moved and the spins started along c. All the others leave it out.", "The gap in r²SCAN+rVV10 is typically 20 to 30% too narrow, by our tests."], "caution": "Some of these results are doubtful; see the notes after them.", "values": {"magnetic_order": "antiferromagnetic", "kind_of_order_is_decided_in_this_method": true, "net_moment_μB_per_formula_unit": 0.0, "site_moments_μB": {"Gd": [6.96, -6.96]}, "with_spin_orbit": {"sizes_of_spin_moments_μB": {"Gd": 6.93}}, "without_it_on_the_same_k_points": {"sizes_of_spin_moments_μB": {"Gd": 6.96}}, "list_of_orders": [{"order": "the ground state's order (spins opposed in all of the Gd–Gd pairs at 4.09 Å, all at 4.72 Å, all at 5.15 Å and all at 6.28 Å)", "energy_meV_per_magnetic_atom": -5.6}, {"order": "spins opposed in all of the Gd–Gd pairs at 4.09 Å, all at 4.72 Å, none at 5.15 Å and all at 6.28 Å", "energy_meV_per_magnetic_atom": -5.2}, {"order": "spins opposed in half of the Gd–Gd pairs at 4.09 Å, none at 4.72 Å, all at 5.15 Å and all at 6.28 Å", "energy_meV_per_magnetic_atom": -4.5}, {"order": "spins opposed in half of the Gd–Gd pairs at 4.09 Å, none at 4.72 Å, none at 5.15 Å and all at 6.28 Å", "energy_meV_per_magnetic_atom": -4.2}, {"order": "parallel spins", "energy_meV_per_magnetic_atom": 0}]}, "structure": {"cell": {"a": 4.146, "b": 14.651, "c": 14.036}, "sites": [["Cs", "4c", 0, 0.0972, 0.25], ["Gd", "8f", 0, 0.352, 0.0664], ["Cu", "4c", 0, 0.8249, 0.25], ["Te", "4a", 0, 0, 0], ["S", "4c", 0, 0.4064, 0.25], ["S", "8f", 0, 0.2616, 0.6094]], "relaxed_in": "r²SCAN+rVV10", "starting_structure": "a calculated one from the Open Quantum Materials Database"}, "ground_state": {"method": "r²SCAN+rVV10", "program": "dft", "energy_above_hull_meV_per_atom": 0}, "notes_on_the_results": {"notes": ["By their coarse meshes of k-points, the list's energies can be several meV off.", "Spins are opposed in all of the Gd–Gd pairs at 4.09 Å and in none at 4.15 Å. The spins form alternating (001) layers, 1.9 to 5.2 Å apart. The pairs that Te or S bridges at over 140° are Gd–S–Gd at 5.15 Å (146°), all opposed; and Gd–Te–Gd at 6.28 Å (180°), all opposed.", "This is the lowest state found from 13 collinear starts. The list's distances and energies, per Gd, are from rougher runs with fewer k-points, on the structure relaxed from parallel spins. With the full k-points, and relaxed only where that promised a gain, this state lies 5.4 meV per Gd below parallel spins. Relaxing this order promised next to no gain, so its structure is the one to which the parallel start relaxed. The list leaves out further states, from −3.6 up."]}}